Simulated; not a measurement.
{"formula": "Zr6FeGe2", "space_group": "P-62m", "property": "orbital make-up of the electronic states", "method": {"name": "r²SCAN, with Löwdin's projections of the states", "program": "our DFT code", "known_error": "In our tests on 61 crystals, our DFT code and VASP agreed within 0.05 eV on a centre and 1 point on a share nine times in ten, but another choice of orbitals often changes a share by 10 to 60% of itself, and typically moves a centre by 0.1 eV, or by 0.3 for an early metal's d and 0.7 for a metal's p."}, "notes": ["Our DFT code projects the states on free atoms' orbitals, made orthogonal by Löwdin's method, and our own script averages over energy, so counts and shares are approximate.", "A shell's centre is the mean energy of the middle 80% of its filled states, over all its element's atoms, and its marks are the means around their 10% and 90% points. Its count includes its share of the bonds, so a formally empty shell has one too.", "Energies are from the Fermi level, and states are counted down to −12 eV, or −17 for Zr 4d, Ge 4s and Ge 4p. A shell may have gaps between its marks, so its centre is a mean and needn't be a level. Weight in a distant band can pull a mark far out, and the centre too.", "Densities of states are of both spins, and are converged to about 5%, except beside narrow peaks and in dips. Those at the Fermi level are averaged over about 0.1 eV, so beside a steep edge they take in its tail.", "The rest of the states lies in shells that aren't named, such as most elements' outer s, or in no orbital, as between the atoms. Most metals' empty p shells aren't projected on, so their neighbours' counts and shares take in part of that weight.", "The remaining notes are on the crystal's structure and ground state.", "r²SCAN puts the magnetic metals Cr, Fe and Co too low in energy beside many of their compounds, so one that has been made can seem unstable, most of all where that element is among its competing phases.", "r²SCAN can give a metal moments that are too large, or that the real one lacks, and can choose the wrong order."], "caution": "The crystal's structure or ground state is in some doubt; see the notes after the results.", "values": {"filled_shells": {"Zr 4d": {"electrons_per_atom": 3.1, "centre_eV": -1.6, "lower_mark_eV": -4.0, "upper_mark_eV": -0.3}, "Fe 3d": {"electrons_per_atom": 6.7, "centre_eV": -2.42, "lower_mark_eV": -3.4, "upper_mark_eV": -0.9}, "Ge 4s": {"electrons_per_atom": 1.4, "centre_eV": -8.74, "lower_mark_eV": -9.4, "upper_mark_eV": -6.5}, "Ge 4p": {"electrons_per_atom": 3.1, "centre_eV": -2.61, "lower_mark_eV": -4.1, "upper_mark_eV": -0.9}}, "states_at_the_fermi_level_per_eV_per_atom": 0.81, "mean_states_per_eV_per_atom_in_ranges_from_the_fermi_level": {"−1.5 to 0 eV": 1.09, "−0.3 to 0 eV": 0.94, "0 to 0.3 eV": 0.87, "0 to 1.5 eV": 0.71}, "shares_at_the_fermi_level_percent": {"Zr 4d": 77, "Fe 3d": 10, "Ge 4p": 4, "the rest": 9}, "states_at_the_fermi_level_per_eV_per_atom_of_its_element": {"Zr 4d": 0.94, "Fe 3d": 0.73, "Ge 4s": 0.011, "Ge 4p": 0.14}}, "structure": {"cell": {"a": 7.473, "c": 3.71}, "sites": [["Zr", "3f", 0.4111, 0, 0], ["Zr", "3g", 0.7525, 0, 0.5], ["Fe", "1a", 0, 0, 0], ["Ge", "2d", "1/3", "2/3", 0.5]], "relaxed_in": "r²SCAN", "starting_structure": "a calculated one from the Alexandria database"}, "ground_state": {"method": "r²SCAN", "program": "our DFT code", "energy_above_hull_meV_per_atom": 68, "magnetic_order": "ferromagnetic", "kind_of_order_is_decided_in_this_method": false}, "notes_on_the_results": {"notes": ["Within 1.5 eV of the Fermi level the density of states, per eV and atom and averaged over about 0.1 eV, is highest (1.32) at −1.35 eV. It stays above half of that from −1.68 to +0.72 eV, which reaches beyond those 1.5 eV. Within 1.5 eV of the Fermi level it is lowest (0.42) at +1.00 eV.", "The remaining notes are on the crystal's structure and ground state.", "The magnetic order is undecided, since the lowest states are too close to rank with confidence."]}, "run_times": {"this_property": ["Our DFT code, r²SCAN single point with density of states (9 atoms, 360 k-points, 1,800-point k-mesh for the density of states, spin-polarised): 52 s on 16 vCPUs (AMD EPYC)."]}}